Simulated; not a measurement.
{"material": "amorphous Sr₀.₇Ti₀.₃O₁.₃ on Si", "family": "amorphous insulators on silicon, germanium and other cubic channels", "design": {"channel": "Si", "host": "Sr", "guest": "Ti", "share": 0.3, "nitrogen": 0}, "what": "one periodic stack of amorphous Sr₀.₇Ti₀.₃O₁.₃ and Si(001), with two interfaces", "formula": "Sr35Ti15O81Si88", "method": "A stack is periodic, with two abrupt interfaces on Si(001), and has no native oxide, interlayer, hydrogen or fixed charge. The insulator has just enough extra anions to take the electrons of the faces' cut bonds. The insulator was melted and quenched between the faces by the learned potential PET-MAD, with every mass set to 25 u, under restraints that keep the channel whole, its back bonds free of anions, the anions apart and the film unpolarised. Then r²SCAN relaxed it for up to about eight steps at one k-point, with the channel's inner planes held, and lined up the two sides by the potentials at their atoms. The insulator's edges are medians over 6 cells of the glass alone, which PET-MAD quenched and r²SCAN relaxed. They are from PBE0 with 1/ε∞ of exact exchange, in one snapshot of PET-MAD's zero-point and 300 K vibrations. The channel's edges are HSE06's at r²SCAN's lattice, with the valence edge raised as spin–orbit coupling raises r²SCAN's. The code is our DFT code, but for the channel's lattice and spin–orbit shift and the glass's ε∞, which are VASP's.", "check_against_measurements": {"summary": "This method failed its check, against internal photoemission from one group on 12 channels and photoemission from seven groups on silicon. Between channels, a change in the insulator's conduction edge over the channel's valence edge was 0.68 eV off (root mean square), where 0.5 was allowed and predicting no change gives 0.70. A change of insulator was 0.69 eV off for electrons, against 0.64, and 0.87 for holes, against 0.92. Without silica, both were about twice as far off as predicting no change. Against internal photoemission, the conduction edges of insulators other than silica lay 0.5 eV too low on silicon, on average, and 0.5 eV too high on germanium. Barriers for holes were 0.7 eV too high on average, and Al₂O₃'s and HfO₂'s on silicon 0.9 to 2.3 eV too high. Nine of the alloy channels weren't compared, SiGe among them. The channel's gap, which the barrier for electrons subtracts, is unchecked, as are the density, the permittivity and the bonds.", "properties": {}}, "caveats": ["The potential feels no long-range field, and it sets where the ions near the interface end up, and so the interface's dipole. Melting eight pairs again in r²SCAN moved their mean barriers by up to 0.7 eV, and the standard errors leave that out.", "A stack has a gap if r²SCAN gives it over 0.3 eV at its one k-point. The others are averaged in, and the mean is unsound if they are the majority.", "By our own rule, a cell is partly crystallised if its cations' strongest Bragg peak is over half a perfect crystal's. Glassy ones have 0.15 to 0.4 of it, and some lie between.", "The hybrid's gaps of these glasses can miss those of real films by about 2 eV either way. Silica's is 9.9 eV against a measured 8.9 (Afanas'ev and Stesmans, 2000)."], "this_stack": {"electron_barrier_ev": 1.935, "hole_barrier_ev": 2.401, "r2scan_gap_at_one_k_point_ev": 1.074}, "mean_of_all_stacks": {"electron_barrier_ev": 1.476, "hole_barrier_ev": 2.86, "percent_with_a_gap": 90.0}, "partly_crystallised": false, "strongest_bragg_peak_of_the_cations": 0.17, "mean_atom_of_the_channel_faces": {"bonds_to_insulator_anions": 2.0, "bonds_to_insulator_cations": 0.0, "bonds_along_the_face": 0.0, "share_with_under_four_bonds": 0.0}, "largest_force_left_ev_angstrom": 0.114, "quench_ps": 14.1, "structure_from_learned_potential": {"lattice_angstrom": [[10.88, 0.0, 0.0], [0.0, 10.88, 0.0], [0.0, 0.0, 34.326]], "sites_fractional": [["Si", 0.017, 0.0263, 0.3913], ["Si", 0.2247, 0.2357, 0.397], ["Si", 0.9668, 0.4761, 0.3985], ["Si", 0.2797, 0.7644, 0.3983], ["Si", 0.4848, 0.9735, 0.399], ["Si", 0.7746, 0.2523, 0.3992], ["Si", 0.5199, 0.5018, 0.3981], ["Si", 0.7177, 0.7145, 0.3982], ["Si", 0.1209, 0.3807, 0.3585], ["Si", 0.3774, 0.1244, 0.3607], ["Si", 0.1332, 0.8736, 0.3564], ["Si", 0.381, 0.6197, 0.3585], ["Si", 0.6299, 0.3637, 0.359], ["Si", 0.8735, 0.1259, 0.3534], ["Si", 0.6212, 0.8662, 0.3581], ["Si", 0.8664, 0.6184, 0.3567], ["Si", 0.0015, 0.2534, 0.3164], ["Si", 0.2539, 0.0037, 0.3175], ["Si", 0.9986, 0.7482, 0.3183], ["Si", 0.2499, 0.5013, 0.3185], ["Si", 0.4992, 0.2477, 0.3188], ["Si", 0.7461, 0.9946, 0.3176], ["Si", 0.4986, 0.7464, 0.3169], ["Si", 0.7452, 0.4938, 0.3168], ["Si", 0.125, 0.125, 0.2773], ["Si", 0.375, 0.375, 0.2773], ["Si", 0.125, 0.625, 0.2773], ["Si", 0.375, 0.875, 0.2773], ["Si", 0.625, 0.125, 0.2773], ["Si", 0.875, 0.375, 0.2773], ["Si", 0.625, 0.625, 0.2773], ["Si", 0.875, 0.875, 0.2773], ["Si", 0.0, 0.0, 0.2377], ["Si", 0.25, 0.25, 0.2377], ["Si", 0.0, 0.5, 0.2377], ["Si", 0.25, 0.75, 0.2377], ["Si", 0.5, 0.0, 0.2377], ["Si", 0.75, 0.25, 0.2377], ["Si", 0.5, 0.5, 0.2377], ["Si", 0.75, 0.75, 0.2377], ["Si", 0.125, 0.375, 0.1981], ["Si", 0.375, 0.125, 0.1981], ["Si", 0.125, 0.875, 0.1981], ["Si", 0.375, 0.625, 0.1981], ["Si", 0.625, 0.375, 0.1981], ["Si", 0.875, 0.125, 0.1981], ["Si", 0.625, 0.875, 0.1981], ["Si", 0.875, 0.625, 0.1981], ["Si", 0.0, 0.25, 0.1585], ["Si", 0.25, 0.0, 0.1585], ["Si", 0.0, 0.75, 0.1585], ["Si", 0.25, 0.5, 0.1585], ["Si", 0.5, 0.25, 0.1585], ["Si", 0.75, 0.0, 0.1585], ["Si", 0.5, 0.75, 0.1585], ["Si", 0.75, 0.5, 0.1585], ["Si", 0.125, 0.125, 0.1189], ["Si", 0.375, 0.375, 0.1189], ["Si", 0.125, 0.625, 0.1189], ["Si", 0.375, 0.875, 0.1189], ["Si", 0.625, 0.125, 0.1189], ["Si", 0.875, 0.375, 0.1189], ["Si", 0.625, 0.625, 0.1189], ["Si", 0.875, 0.875, 0.1189], ["Si", 0.999, 1.0, 0.0792], ["Si", 0.2521, 0.25, 0.08], ["Si", 0.9984, 0.5033, 0.079], ["Si", 0.2489, 0.7513, 0.078], ["Si", 0.4989, 0.002, 0.079], ["Si", 0.7465, 0.253, 0.0778], ["Si", 0.5015, 0.4994, 0.0796], ["Si", 0.7536, 0.7472, 0.0805], ["Si", 0.1309, 0.3815, 0.0419], ["Si", 0.3765, 0.1289, 0.0386], ["Si", 0.1228, 0.8771, 0.0377], ["Si", 0.3803, 0.6258, 0.0402], ["Si", 0.6245, 0.3821, 0.0367], ["Si", 0.8718, 0.1246, 0.0395], ["Si", 0.6293, 0.874, 0.0432], ["Si", 0.8763, 0.6284, 0.0381], ["Si", 0.019, 0.2405, 0.0059], ["Si", 0.2267, 0.0276, 0.0004], ["Si", 0.9793, 0.7725, 0.9971], ["Si", 0.2721, 0.4866, 0.001], ["Si", 0.4773, 0.2754, 0.9982], ["Si", 0.7637, 0.9763, 0.0013], ["Si", 0.5229, 0.7384, 0.0029], ["Si", 0.7308, 0.5308, 0.9969], ["O", 0.9236, 0.4, 0.8417], ["O", 0.1229, 0.5682, 0.834], ["Sr", 0.6109, 0.2158, 0.8176], ["O", 0.9152, 0.5544, 0.7636], ["Sr", 0.0025, 0.767, 0.4286], ["Sr", 0.7541, 0.2476, 0.9453], ["Ti", 0.0938, 0.4062, 0.8429], ["O", 0.9746, 0.298, 0.9651], ["O", 0.8598, 0.9604, 0.6967], ["O", 0.89, 0.1327, 0.6094], ["Sr", 0.7195, 0.8495, 0.8183], ["Sr", 0.0806, 0.8029, 0.8464], ["O", 0.425, 0.2175, 0.5001], ["Sr", 0.5303, 0.539, 0.8215], ["Ti", 0.8309, 0.5053, 0.8078], ["O", 0.9508, 0.8735, 0.7865], ["Sr", 0.2191, 0.7447, 0.6632], ["Ti", 0.442, 0.7984, 0.8638], ["O", 0.1296, 0.0579, 0.7529], ["Sr", 0.1547, 0.6079, 0.7635], ["O", 0.8908, 0.1172, 0.9125], ["Ti", 0.6155, 0.878, 0.5515], ["Sr", 0.404, 0.9767, 0.4931], ["O", 0.151, 0.3647, 0.892], ["Ti", 0.0885, 0.8953, 0.7576], ["Ti", 0.9555, 0.0823, 0.5634], ["O", 0.7438, 0.7881, 0.5344], ["O", 0.1778, 0.9719, 0.5072], ["O", 0.8684, 0.0826, 0.5188], ["Sr", 0.048, 0.1429, 0.4781], ["Sr", 0.1461, 0.57, 0.4877], ["O", 0.4921, 0.7804, 0.8142], ["O", 0.3327, 0.95, 0.6653], ["O", 0.0778, 0.7785, 0.7192], ["O", 0.3105, 0.4414, 0.5102], ["O", 0.8772, 0.3601, 0.4088], ["O", 0.1202, 0.1287, 0.4066], ["Ti", 0.6561, 0.5105, 0.6486], ["Sr", 0.5284, 0.2432, 0.7231], ["O", 0.2249, 0.5442, 0.9604], ["O", 0.7578, 0.3864, 0.6578], ["O", 0.6075, 0.0226, 0.5256], ["Sr", 0.2557, 0.0825, 0.8169], ["O", 0.4398, 0.1246, 0.7791], ["Sr", 0.2083, 0.2888, 0.7371], ["O", 0.7291, 0.2919, 0.568], ["O", 0.5071, 0.3542, 0.8601], ["O", 0.0412, 0.6597, 0.6216], ["O", 0.1211, 0.135, 0.9925], ["O", 0.2639, 0.992, 0.9564], ["O", 0.7867, 0.483, 0.9563], ["O", 0.5319, 0.4698, 0.6886], ["O", 0.631, 0.6427, 0.9852], ["O", 0.779, 0.7598, 0.4385], ["O", 0.4305, 0.1648, 0.609], ["Ti", 0.1004, 0.8463, 0.5308], ["Sr", 0.27, 0.2468, 0.5641], ["Sr", 0.6543, 0.1246, 0.615], ["O", 0.4121, 0.7215, 0.7169], ["Ti", 0.4113, 0.5573, 0.7183], ["O", 0.7623, 0.5409, 0.5955], ["Sr", 0.8276, 0.3767, 0.7234], ["O", 0.5383, 0.4554, 0.6052], ["Sr", 0.839, 0.7547, 0.6024], ["O", 0.5775, 0.8744, 0.8856], ["O", 0.1948, 0.4525, 0.5912], ["O", 0.0601, 0.2037, 0.549], ["O", 0.8756, 0.8613, 0.8769], ["O", 0.371, 0.3791, 0.9862], ["O", 0.6504, 0.8971, 0.6036], ["Sr", 0.848, 0.7466, 0.7224], ["O", 0.373, 0.8761, 0.4126], ["O", 0.3876, 0.6565, 0.629], ["Sr", 0.9469, 0.1575, 0.7842], ["O", 0.958, 0.9839, 0.4325], ["O", 0.6931, 0.0158, 0.9622], ["O", 0.6698, 0.8862, 0.7476], ["O", 0.2096, 0.8384, 0.789], ["Sr", 0.8102, 0.6173, 0.4985], ["Ti", 0.6602, 0.4407, 0.5685], ["Sr", 0.1039, 0.1568, 0.9186], ["O", 0.6197, 0.6073, 0.4122], ["Sr", 0.0152, 0.0995, 0.6718], ["O", 0.2176, 0.7058, 0.4361], ["O", 0.0033, 0.2644, 0.7183], ["O", 0.1449, 0.2946, 0.807], ["Ti", 0.8942, 0.0266, 0.8693], ["O", 0.0551, 0.0478, 0.8536], ["O", 0.4694, 0.8121, 0.5379], ["Sr", 0.7554, 0.9646, 0.468], ["O", 0.602, 0.0597, 0.6846], ["O", 0.4644, 0.8077, 0.9662], ["O", 0.3046, 0.8912, 0.8754], ["Ti", 0.7216, 0.0195, 0.7192], ["O", 0.256, 0.5165, 0.7019], ["O", 0.0284, 0.7209, 0.9559], ["Sr", 0.3782, 0.4308, 0.9075], ["O", 0.2432, 0.2864, 0.4422], ["Sr", 0.3475, 0.4238, 0.6419], ["Sr", 0.9271, 0.3608, 0.5985], ["Ti", 0.3302, 0.1104, 0.6482], ["O", 0.3474, 0.2296, 0.6866], ["O", 0.7105, 0.4083, 0.7885], ["O", 0.9888, 0.5407, 0.4403], ["Ti", 0.3733, 0.3472, 0.4734], ["O", 0.6303, 0.4798, 0.5191], ["O", 0.3992, 0.4933, 0.766], ["O", 0.4677, 0.4322, 0.4367], ["O", 0.9868, 0.5358, 0.547], ["Sr", 0.013, 0.497, 0.9378], ["O", 0.008, 0.9153, 0.5703], ["O", 0.411, 0.6479, 0.8853], ["Ti", 0.1053, 0.5884, 0.5797], ["O", 0.8654, 0.8703, 0.9865], ["O", 0.7489, 0.6272, 0.8306], ["O", 0.0052, 0.7648, 0.4975], ["Sr", 0.4361, 0.9018, 0.756], ["O", 0.184, 0.1525, 0.6277], ["O", 0.5466, 0.0111, 0.4394], ["O", 0.5257, 0.2277, 0.9567], ["O", 0.7411, 0.1649, 0.7468], ["O", 0.1935, 0.7061, 0.5484], ["O", 0.7848, 0.0762, 0.833], ["Sr", 0.4078, 0.6175, 0.5612], ["Sr", 0.263, 0.7617, 0.9393], ["Sr", 0.7356, 0.7876, 0.9253], ["O", 0.7129, 0.6575, 0.6662], ["Sr", 0.5205, 0.8161, 0.6564], ["O", 0.7468, 0.1894, 0.4401], ["Sr", 0.6589, 0.227, 0.5035], ["Sr", 0.4844, 0.0102, 0.9354]]}, "structure_after_r2scan": {"lattice_angstrom": [[10.88, 0.0, 0.0], [0.0, 10.88, 0.0], [0.0, 0.0, 34.326]], "sites_fractional": [["Si", 0.0148, 0.0257, 0.3898], ["Si", 0.221, 0.2362, 0.3954], ["Si", 0.9655, 0.4774, 0.3974], ["Si", 0.276, 0.7661, 0.397], ["Si", 0.4821, 0.9746, 0.3979], ["Si", 0.7747, 0.2532, 0.3975], ["Si", 0.518, 0.5042, 0.3961], ["Si", 0.7163, 0.7158, 0.3968], ["Si", 0.1195, 0.3824, 0.3576], ["Si", 0.3762, 0.1263, 0.3604], ["Si", 0.1312, 0.8739, 0.3555], ["Si", 0.3782, 0.6211, 0.3579], ["Si", 0.6286, 0.3646, 0.3586], ["Si", 0.8727, 0.1264, 0.3521], ["Si", 0.6202, 0.8681, 0.3576], ["Si", 0.8649, 0.6191, 0.3558], ["Si", 0.0015, 0.2539, 0.3158], ["Si", 0.2535, 0.004, 0.3172], ["Si", 0.9979, 0.7478, 0.3177], ["Si", 0.2496, 0.5012, 0.3177], ["Si", 0.499, 0.2478, 0.3182], ["Si", 0.7456, 0.9944, 0.317], ["Si", 0.4982, 0.7465, 0.3166], ["Si", 0.7446, 0.4932, 0.3163], ["Si", 0.125, 0.125, 0.2773], ["Si", 0.375, 0.375, 0.2773], ["Si", 0.125, 0.625, 0.2773], ["Si", 0.375, 0.875, 0.2773], ["Si", 0.625, 0.125, 0.2773], ["Si", 0.875, 0.375, 0.2773], ["Si", 0.625, 0.625, 0.2773], ["Si", 0.875, 0.875, 0.2773], ["Si", 0.0, 0.0, 0.2377], ["Si", 0.25, 0.25, 0.2377], ["Si", 0.0, 0.5, 0.2377], ["Si", 0.25, 0.75, 0.2377], ["Si", 0.5, 0.0, 0.2377], ["Si", 0.75, 0.25, 0.2377], ["Si", 0.5, 0.5, 0.2377], ["Si", 0.75, 0.75, 0.2377], ["Si", 0.125, 0.375, 0.1981], ["Si", 0.375, 0.125, 0.1981], ["Si", 0.125, 0.875, 0.1981], ["Si", 0.375, 0.625, 0.1981], ["Si", 0.625, 0.375, 0.1981], ["Si", 0.875, 0.125, 0.1981], ["Si", 0.625, 0.875, 0.1981], ["Si", 0.875, 0.625, 0.1981], ["Si", 0.0, 0.25, 0.1585], ["Si", 0.25, 0.0, 0.1585], ["Si", 0.0, 0.75, 0.1585], ["Si", 0.25, 0.5, 0.1585], ["Si", 0.5, 0.25, 0.1585], ["Si", 0.75, 0.0, 0.1585], ["Si", 0.5, 0.75, 0.1585], ["Si", 0.75, 0.5, 0.1585], ["Si", 0.125, 0.125, 0.1189], ["Si", 0.375, 0.375, 0.1189], ["Si", 0.125, 0.625, 0.1189], ["Si", 0.375, 0.875, 0.1189], ["Si", 0.625, 0.125, 0.1189], ["Si", 0.875, 0.375, 0.1189], ["Si", 0.625, 0.625, 0.1189], ["Si", 0.875, 0.875, 0.1189], ["Si", 0.9994, 0.9999, 0.0787], ["Si", 0.2527, 0.2497, 0.0799], ["Si", 0.9991, 0.5025, 0.0792], ["Si", 0.2504, 0.7501, 0.0778], ["Si", 0.4993, 0.0013, 0.0791], ["Si", 0.7467, 0.2531, 0.0779], ["Si", 0.5009, 0.4991, 0.0793], ["Si", 0.7534, 0.747, 0.0807], ["Si", 0.1311, 0.3815, 0.042], ["Si", 0.3784, 0.1286, 0.0385], ["Si", 0.1246, 0.8756, 0.0374], ["Si", 0.3798, 0.6243, 0.0391], ["Si", 0.6245, 0.3811, 0.0367], ["Si", 0.8725, 0.1271, 0.0392], ["Si", 0.6284, 0.8729, 0.0432], ["Si", 0.8751, 0.6257, 0.0387], ["Si", 0.0211, 0.2427, 0.0048], ["Si", 0.228, 0.0294, 0.0005], ["Si", 0.977, 0.769, 0.9982], ["Si", 0.2704, 0.4828, 0.9998], ["Si", 0.4789, 0.2743, 0.9975], ["Si", 0.7643, 0.9764, 0.0022], ["Si", 0.5264, 0.7358, 0.0021], ["Si", 0.7318, 0.5282, 0.9967], ["O", 0.9394, 0.4549, 0.8519], ["O", 0.1534, 0.5876, 0.8331], ["Sr", 0.6148, 0.2087, 0.8153], ["O", 0.9172, 0.5647, 0.764], ["Sr", 0.9988, 0.7685, 0.4274], ["Sr", 0.7615, 0.2398, 0.9469], ["Ti", 0.1051, 0.432, 0.8415], ["O", 0.9823, 0.2991, 0.9631], ["O", 0.8372, 0.9708, 0.6931], ["O", 0.8737, 0.1391, 0.606], ["Sr", 0.7201, 0.856, 0.819], ["Sr", 0.1134, 0.8157, 0.8484], ["O", 0.4194, 0.2227, 0.4976], ["Sr", 0.534, 0.528, 0.8208], ["Ti", 0.8398, 0.5179, 0.81], ["O", 0.9479, 0.9023, 0.7813], ["Sr", 0.2064, 0.7529, 0.6607], ["Ti", 0.4582, 0.7757, 0.8687], ["O", 0.1326, 0.0758, 0.752], ["Sr", 0.1487, 0.622, 0.7618], ["O", 0.8992, 0.1174, 0.9101], ["Ti", 0.6036, 0.8843, 0.5497], ["Sr", 0.3944, 0.9854, 0.4915], ["O", 0.1681, 0.3611, 0.886], ["Ti", 0.0922, 0.912, 0.7561], ["Ti", 0.9433, 0.0904, 0.5605], ["O", 0.7342, 0.7971, 0.5325], ["O", 0.1669, 0.9779, 0.5047], ["O", 0.857, 0.0909, 0.5158], ["Sr", 0.0349, 0.1503, 0.4752], ["Sr", 0.1408, 0.5767, 0.4871], ["O", 0.4931, 0.7695, 0.8174], ["O", 0.3087, 0.9584, 0.6575], ["O", 0.0708, 0.7988, 0.7168], ["O", 0.3026, 0.4443, 0.508], ["O", 0.8787, 0.3591, 0.4075], ["O", 0.1186, 0.1275, 0.4049], ["Ti", 0.651, 0.525, 0.6447], ["Sr", 0.5041, 0.2482, 0.7242], ["O", 0.2193, 0.5371, 0.9592], ["O", 0.7566, 0.4054, 0.6552], ["O", 0.5973, 0.0304, 0.5249], ["Sr", 0.2597, 0.1555, 0.8145], ["O", 0.4411, 0.1208, 0.7789], ["Sr", 0.1754, 0.3058, 0.7275], ["O", 0.7159, 0.2991, 0.5666], ["O", 0.4771, 0.3277, 0.8531], ["O", 0.0274, 0.6656, 0.6202], ["O", 0.1218, 0.1353, 0.9923], ["O", 0.2658, 0.9952, 0.9562], ["O", 0.7876, 0.476, 0.9566], ["O", 0.5267, 0.4801, 0.6838], ["O", 0.6351, 0.6417, 0.9845], ["O", 0.7761, 0.7613, 0.4373], ["O", 0.4136, 0.1779, 0.6063], ["Ti", 0.0904, 0.8545, 0.5292], ["Sr", 0.2568, 0.2604, 0.5608], ["Sr", 0.6364, 0.1302, 0.6119], ["O", 0.4087, 0.7259, 0.7185], ["Ti", 0.4118, 0.5608, 0.7165], ["O", 0.7507, 0.5523, 0.5916], ["Sr", 0.8095, 0.388, 0.7228], ["O", 0.5268, 0.4667, 0.6018], ["Sr", 0.8258, 0.7655, 0.6017], ["O", 0.5885, 0.8719, 0.8862], ["O", 0.1926, 0.4667, 0.5888], ["O", 0.0478, 0.2115, 0.5459], ["O", 0.8926, 0.8674, 0.8737], ["O", 0.3706, 0.3758, 0.9855], ["O", 0.6343, 0.9029, 0.602], ["Sr", 0.8436, 0.7644, 0.7224], ["O", 0.3701, 0.8774, 0.4107], ["O", 0.3781, 0.6668, 0.6291], ["Sr", 0.9319, 0.1512, 0.7763], ["O", 0.9525, 0.9846, 0.4306], ["O", 0.6977, 0.0143, 0.9621], ["O", 0.6613, 0.8959, 0.7482], ["O", 0.2075, 0.8373, 0.786], ["Sr", 0.8031, 0.6228, 0.4979], ["Ti", 0.6485, 0.4486, 0.5653], ["Sr", 0.1127, 0.162, 0.9182], ["O", 0.6176, 0.6092, 0.4103], ["Sr", 0.9963, 0.0986, 0.6659], ["O", 0.2142, 0.7085, 0.4351], ["O", 0.9747, 0.2631, 0.7115], ["O", 0.1281, 0.3357, 0.7984], ["Ti", 0.9114, 0.0324, 0.8661], ["O", 0.0748, 0.058, 0.8526], ["O", 0.459, 0.8181, 0.5351], ["Sr", 0.7483, 0.9647, 0.467], ["O", 0.5809, 0.0622, 0.6824], ["O", 0.4657, 0.8055, 0.9658], ["O", 0.3108, 0.8464, 0.8835], ["Ti", 0.7008, 0.0276, 0.7171], ["O", 0.2518, 0.5207, 0.7028], ["O", 0.0181, 0.7174, 0.9559], ["Sr", 0.3886, 0.4188, 0.9073], ["O", 0.2374, 0.2891, 0.4404], ["Sr", 0.3419, 0.4315, 0.64], ["Sr", 0.9119, 0.3683, 0.5983], ["Ti", 0.3115, 0.1218, 0.6447], ["O", 0.3321, 0.2365, 0.6843], ["O", 0.7324, 0.4014, 0.7943], ["O", 0.9883, 0.5414, 0.4392], ["Ti", 0.3676, 0.3519, 0.4712], ["O", 0.6249, 0.4815, 0.5153], ["O", 0.4283, 0.4762, 0.7606], ["O", 0.4649, 0.4336, 0.4344], ["O", 0.9792, 0.5389, 0.5451], ["Sr", 0.0063, 0.4971, 0.9323], ["O", 0.9973, 0.9246, 0.5685], ["O", 0.46, 0.6185, 0.885], ["Ti", 0.0937, 0.5963, 0.5781], ["O", 0.8674, 0.8716, 0.988], ["O", 0.7447, 0.6368, 0.8273], ["O", 0.9964, 0.7705, 0.4962], ["Sr", 0.4279, 0.8959, 0.7633], ["O", 0.166, 0.173, 0.6255], ["O", 0.5423, 0.0123, 0.4385], ["O", 0.528, 0.2282, 0.9555], ["O", 0.7212, 0.1743, 0.7441], ["O", 0.1821, 0.715, 0.5479], ["O", 0.7954, 0.081, 0.8312], ["Sr", 0.3948, 0.6287, 0.5617], ["Sr", 0.2555, 0.7623, 0.9471], ["Sr", 0.7565, 0.7983, 0.9247], ["O", 0.7046, 0.6722, 0.6629], ["Sr", 0.5067, 0.8295, 0.6569], ["O", 0.7457, 0.1895, 0.4383], ["Sr", 0.6533, 0.2331, 0.5009], ["Sr", 0.4869, 0.0056, 0.9353]]}, "definitions": "The barrier for holes is the channel's valence edge less the insulator's, and that for electrons is the insulator's conduction edge less the channel's. By our own rule, the glass's valence edge passes over one filled level for every 20 anions, which in oxides usually puts it 0.2 to 0.7 eV under the highest, and with nitrogen can put it further. Its conduction edge passes over up to as many empty levels that are spread over fewer than ten atoms.", "run_times": ["r²SCAN and HSE06 on the channel's crystal in our DFT code (8 atoms): 26 s on 16 vCPUs (Intel Xeon).", "melt, quench and vibrations of the glass with PET-MAD, 6 runs (101 atoms): 1,499 to 1,997 s each on 4 vCPUs (AMD EPYC).", "r²SCAN relaxation of the glass in our DFT code, 6 runs (101 atoms): 167 to 757 s each on 16 vCPUs (AMD EPYC, Intel Xeon).", "levels of the glass in our DFT code, once with HSE06 and twice with dielectric-dependent PBE0, 6 runs (101 atoms): 287 to 1,269 s each on 16 vCPUs (AMD EPYC, Intel Xeon).", "melt and quench of the insulator on the channel with PET-MAD, 10 runs (219 atoms): 467 to 1,057 s each on 16 vCPUs (AMD EPYC, Intel Xeon).", "r²SCAN relaxation of the stack in our DFT code, 10 runs (219 atoms): 184 to 561 s each on 16 vCPUs (AMD EPYC, Intel Xeon)."]}